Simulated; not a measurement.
{"material": "amorphous Ga₄₃Sn₄₀Zn₁₇ oxide", "family": "amorphous oxide semiconductors", "design": {"base": "Ga", "second": "Sn", "second_percent": 40, "third": "Zn", "third_percent": 17, "fourth": null, "fourth_percent": 0}, "nominal_atomic_percent": {"Ga": 16.44, "O": 61.76, "Sn": 15.3, "Zn": 6.5}, "method": "One cell of this glass, which learned potentials quenched from the melt and DFT then relaxed. One cell's values scatter about the glass's. Springs kept the hot anions from pairing. So fast a quench leaves more disorder than a real glass has, and the composition may really crystallise or unmix. VASP then calculated the cells in r²SCAN+rVV10 at one k-point, without spin. A cell counts as relaxed if no force is over 0.15 eV/Å. A learned potential proposes how the ions follow a strain or a field, and directions in which it slides are pinned. That can leave one cell's modulus a fifth too high. The moduli are Voigt's averages, an upper bound. Neighbours are counted within 1.32 times the cation's usual distance to its three nearest anions, and their means are over the cations. The mean bond length averages each kind of bond's median. The formation energy is from the elements' crystals and molecules, whose runs had their own cutoff and k-meshes, with no correction. The electrons' responses are plain r²SCAN's. ε∞ is from our DFT code, by perturbation theory on a 3×3×3 mesh, with the cells as VASP had relaxed them. The ions' part of κ is VASP's, with Born charges from a finite field at one k-point. The spectrum is VASP's, of independent electrons on a 3×3×3 mesh, with the empty bands raised by HSE06's shift. Tauc's line is fitted where α is 30,000 to 200,000 per cm, and no gap is given where it ends well below the cells' lowest transitions. The index is at 633 nm, from our DFT code's ε∞, with that spectrum's dispersion.", "check_against_measurements": {"summary": "Against measurements on dense films and bulk glasses of oxides and oxynitrides, this method's mean error, and its root-mean-square error in a change, were: density 1% low and 5% (45 cases); Young's modulus 18% low and 21% (29 cases); index 1% high and 3% (34 cases); dielectric constant κ 3% low and 37% (76 cases); Tauc gap 13% low and 23% (31 cases, and 1 with no value). Over amorphous materials of all sorts, they were 1% high and 2% for 50 bond lengths, and 1% high and 13% for 53 coordination numbers. No formation energy or thermal conductivity was compared. Those cases had ε∞ from VASP's finite field at one k-point, so the index and κ with our DFT code's ε∞ haven't been compared with measurements.", "properties": {"density": {"bar": "met", "least_change_taken_as_resolved": "12%"}, "Young's modulus": {"bar": "missed, with an error in a change of 21% (23% among films), against a bar of 11% and 64% for predicting no change", "least_change_taken_as_resolved": "26%"}, "refractive index": {"bar": "missed, with an error in a change of 4.1% among films, against a bar of 3.5% and 19% for predicting no change", "least_change_taken_as_resolved": "7%"}, "dielectric constant κ": {"bar": "missed, with an error in a change of 37% (45% among films), against a bar of 15% and 90% for predicting no change", "least_change_taken_as_resolved": "57%"}, "mean bond length": {"bar": "missed, with an error in a change of 2.7% among films, against a bar of 2% and 22% for predicting no change", "least_change_taken_as_resolved": "4%"}, "mean coordination number": {"bar": "missed, with an error in a change of 13% (15% among films), against a bar of 10% and 69% for predicting no change", "least_change_taken_as_resolved": "17%"}}}, "atoms_in_the_cell": {"Ga": 16, "O": 60, "Sn": 15, "Zn": 6}, "density_g_per_cm3": 6.123, "youngs_modulus_gpa": 114.355, "mean_coordination": 5.189, "mean_bond_length_angstrom": 1.995, "formation_energy_ev_per_atom": -1.831, "static_dielectric_constant": 15.125, "refractive_index": 2.077, "bulk_modulus_gpa": 117.319, "shear_modulus_gpa": 42.748, "electronic_dielectric_constant": 4.132, "hse06_gap_between_levels_at_gamma_ev": 2.701, "failures": [], "structure_from_the_learned_potential": {"cubic_cell_side_angstrom": 10.519, "positions_angstrom": {"Ga": [[10.106, 9.439, 2.542], [7.83, 9.451, 4.959], [6.364, 5.625, 0.314], [8.034, 10.162, 8.162], [5.228, 9.807, 7.081], [5.997, 2.667, 1.402], [7.523, 1.763, 4.002], [0.328, 1.287, 9.215], [2.154, 9.841, 7.33], [3.218, 4.234, 1.792], [6.047, 6.867, 6.242], [3.268, 0.464, 10.286], [8.096, 0.768, 0.435], [6.126, 8.536, 9.968], [10.213, 0.343, 5.948], [7.126, 7.69, 2.395]], "O": [[3.131, 8.371, 3.52], [7.653, 8.481, 8.877], [7.887, 5.888, 4.467], [1.457, 7.057, 5.402], [8.815, 9.829, 6.572], [5.604, 6.691, 9.581], [3.616, 9.594, 0.931], [1.073, 0.183, 3.009], [1.245, 2.778, 8.26], [7.952, 2.97, 7.935], [3.675, 9.839, 6.103], [6.635, 10.177, 0.278], [4.537, 3.026, 7.767], [10.191, 7.247, 9.409], [2.785, 4.567, 5.098], [5.521, 4.061, 5.615], [2.91, 6.76, 10.514], [6.718, 9.141, 3.438], [9.399, 8.583, 4.116], [0.557, 5.164, 0.678], [9.713, 7.057, 6.769], [4.124, 0.471, 3.274], [1.168, 9.805, 5.565], [5.176, 6.562, 4.496], [5.372, 4.143, 0.414], [0.798, 8.182, 1.695], [6.581, 1.193, 2.437], [0.155, 2.182, 5.896], [9.881, 4.726, 8.368], [0.573, 0.233, 7.739], [2.311, 5.475, 8.195], [4.282, 6.571, 6.858], [3.037, 5.945, 2.559], [10.419, 4.69, 5.245], [10.224, 2.841, 3.225], [7.159, 5.871, 7.273], [8.702, 8.127, 1.529], [4.592, 1.566, 0.475], [5.628, 8.136, 1.306], [7.363, 3.475, 2.95], [2.754, 1.831, 5.261], [6.697, 5.913, 2.134], [6.422, 0.59, 7.698], [2.166, 8.253, 8.172], [10.362, 2.736, 10.481], [9.035, 0.593, 9.351], [2.119, 2.923, 2.629], [10.064, 5.967, 2.944], [7.506, 2.49, 0.316], [4.819, 8.89, 8.663], [1.478, 0.778, 0.132], [8.77, 0.51, 4.416], [6.439, 8.68, 6.119], [4.749, 3.598, 2.855], [8.163, 3.191, 5.291], [9.493, 0.429, 1.598], [8.147, 5.617, 10.256], [6.05, 1.45, 5.155], [3.237, 0.528, 8.443], [2.792, 3.712, 0.077]], "Sn": [[6.353, 2.566, 6.801], [0.593, 1.763, 1.694], [8.549, 6.668, 8.418], [1.204, 4.353, 9.528], [2.802, 7.842, 1.578], [2.628, 10.232, 4.308], [6.093, 4.893, 3.842], [1.376, 3.197, 4.535], [9.497, 3.58, 6.77], [10.033, 6.787, 0.853], [3.132, 6.533, 4.535], [5.413, 10.111, 1.989], [9.026, 4.379, 3.639], [3.71, 7.112, 8.752], [10.067, 6.855, 4.832]], "Zn": [[0.928, 6.935, 7.621], [2.761, 2.026, 7.288], [4.457, 2.172, 4.224], [3.836, 4.628, 6.797], [4.38, 3.051, 9.671], [8.625, 3.659, 9.835]]}}, "structure_relaxed_by_dft": {"cubic_cell_side_angstrom": 10.484, "positions_angstrom": {"Ga": [[10.045, 9.49, 2.595], [7.776, 9.44, 4.942], [6.276, 5.595, 0.318], [7.975, 10.126, 8.171], [5.201, 9.795, 7.074], [5.892, 2.634, 1.423], [7.578, 1.74, 3.962], [0.25, 1.258, 9.186], [2.119, 9.808, 7.284], [3.302, 4.228, 1.676], [6.054, 6.834, 6.206], [3.249, 0.441, 10.233], [7.999, 0.798, 0.496], [6.07, 8.48, 9.931], [10.183, 0.333, 5.844], [7.108, 7.627, 2.41]], "O": [[3.147, 8.346, 3.524], [7.593, 8.422, 8.832], [7.842, 5.867, 4.497], [1.487, 7.039, 5.425], [8.699, 9.955, 6.527], [5.52, 6.635, 9.516], [3.595, 9.55, 0.94], [1.094, 0.236, 3.002], [1.05, 2.849, 8.099], [8.072, 2.877, 7.947], [3.66, 9.797, 6.075], [6.569, 10.12, 0.281], [4.57, 3.008, 7.718], [10.135, 7.256, 9.414], [2.818, 4.558, 5.078], [5.537, 3.961, 5.566], [2.862, 6.721, 10.475], [6.664, 9.084, 3.441], [9.345, 8.544, 4.127], [0.532, 5.166, 0.712], [9.631, 7.143, 6.751], [4.158, 0.481, 3.277], [1.161, 9.729, 5.515], [5.198, 6.524, 4.462], [5.151, 4.181, 0.499], [0.806, 8.197, 1.743], [6.617, 1.15, 2.393], [0.243, 2.131, 5.735], [9.847, 4.83, 8.309], [0.537, 0.258, 7.676], [2.301, 5.452, 8.156], [4.246, 6.561, 6.781], [3.07, 5.908, 2.553], [10.443, 4.678, 5.273], [10.248, 2.906, 3.163], [7.105, 5.797, 7.263], [8.659, 8.137, 1.537], [4.544, 1.572, 0.467], [5.588, 8.044, 1.309], [7.407, 3.437, 2.981], [2.796, 1.825, 5.232], [6.697, 5.843, 2.126], [6.367, 0.615, 7.745], [2.119, 8.244, 8.172], [10.298, 2.757, 10.415], [8.972, 0.551, 9.388], [2.183, 2.919, 2.547], [10.032, 5.965, 2.98], [7.357, 2.52, 0.28], [4.745, 8.879, 8.653], [1.455, 0.783, 0.093], [8.841, 0.463, 4.268], [6.412, 8.655, 6.116], [4.779, 3.53, 2.88], [8.231, 3.123, 5.361], [9.469, 0.492, 1.588], [8.049, 5.576, 10.203], [6.155, 1.361, 5.166], [3.186, 0.574, 8.386], [2.697, 3.627, 10.479]], "Sn": [[6.456, 2.548, 6.786], [0.619, 1.796, 1.656], [8.507, 6.616, 8.396], [1.137, 4.392, 9.492], [2.8, 7.793, 1.588], [2.641, 10.213, 4.286], [6.098, 4.844, 3.825], [1.45, 3.201, 4.441], [9.675, 3.474, 6.823], [10.017, 6.818, 0.894], [3.163, 6.523, 4.551], [5.397, 10.035, 2.004], [9.028, 4.368, 3.725], [3.655, 7.079, 8.699], [10.074, 6.852, 4.849]], "Zn": [[0.873, 6.929, 7.625], [2.678, 2.051, 7.24], [4.538, 2.147, 4.302], [3.882, 4.592, 6.766], [4.336, 3.025, 9.594], [8.551, 3.656, 9.814]]}}, "run_times": ["r²SCAN response to a field in our DFT code, 4 runs (97 to 99 atoms): 25 to 28 s each on one H100."]}